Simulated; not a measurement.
{"formula": "C18H8B2N4O4", "space_group": "P-1", "property": "electric field gradients and quadrupole couplings", "method": {"name": "r²SCAN+rVV10", "program": "dft", "known_error": "In our tests on 74 crystals, 83 quadrupole couplings of various elements lay typically 10% from the measured ones, and within 25% four times in five, though small ones can be far off."}, "notes": ["The gradients are for atoms at rest. Vzz is the tensor's principal value of largest size. A coupling is the size of eQVzz/h, for the isotope's tabulated quadrupole moment Q (Stone, IAEA, INDC(NDS)-0833, 2021). A site's number counts its element's sites in the structure's order.", "Our tests had no ²H, and no ¹⁴N in a molecule. Where water or a CH₃, NH₃ or NH₄ group turns, a measured coupling is an average, and can be far smaller."], "caution": "Some of these results are doubtful; see the notes after them.", "structure": {"cell": {"a": 5.755, "b": 5.941, "c": 12.451, "alpha": 100.1, "beta": 95.9, "gamma": 107.95}, "sites": [["C", "2i", 0.0434, 0.2751, 0.0818], ["C", "2i", 0.068, 0.6036, 0.985], ["C", "2i", 0.1336, 0.3905, 0.7473], ["C", "2i", 0.1292, 0.6951, 0.6497], ["C", "2i", 0.1246, 0.4181, 0.3867], ["C", "2i", 0.1216, 0.7234, 0.2895], ["C", "2i", 0.2652, 0.604, 0.7172], ["C", "2i", 0.257, 0.6292, 0.3579], ["C", "2i", 0.3246, 0.7105, 0.027], ["H", "2i", 0.232, 0.3072, 0.798], ["H", "2i", 0.2153, 0.8896, 0.2646], ["H", "2i", 0.4628, 0.6911, 0.7445], ["H", "2i", 0.4529, 0.7179, 0.3882], ["B", "2i", -0.0007, 0.1007, 0.4607], ["O", "2i", 0.2095, 0.8945, 0.6049], ["O", "2i", 0.2075, 0.2913, 0.4547], ["N", "2i", 0.1323, 0.1695, 0.1332], ["N", "2i", 0.467, 0.2044, 0.9365]], "relaxed_in": "r²SCAN+rVV10", "starting_structure": "a measured one from the Crystallography Open Database"}, "values": {"sites": {"C1": {"Vzz_1e21_V_per_m2": -2.73, "asymmetry": 0.04}, "C2": {"Vzz_1e21_V_per_m2": -0.96, "asymmetry": 0.03}, "C3": {"Vzz_1e21_V_per_m2": 2.89, "asymmetry": 0.12}, "C4": {"Vzz_1e21_V_per_m2": -3.43, "asymmetry": 0.52}, "C5": {"Vzz_1e21_V_per_m2": -3.47, "asymmetry": 0.48}, "C6": {"Vzz_1e21_V_per_m2": 2.68, "asymmetry": 0.05}, "C7": {"Vzz_1e21_V_per_m2": 2.37, "asymmetry": 0.22}, "C8": {"Vzz_1e21_V_per_m2": 2.66, "asymmetry": 0.29}, "C9": {"Vzz_1e21_V_per_m2": -2.85, "asymmetry": 0.03}, "H1": {"Vzz_1e21_V_per_m2": 2.81, "asymmetry": 0.06, "isotope": "2H", "quadrupole_coupling_size_MHz": 0.194, "highest_NQR_line_MHz": 0.149}, "H2": {"Vzz_1e21_V_per_m2": 2.86, "asymmetry": 0.05, "isotope": "2H", "quadrupole_coupling_size_MHz": 0.197, "highest_NQR_line_MHz": 0.151}, "H3": {"Vzz_1e21_V_per_m2": 2.84, "asymmetry": 0.06, "isotope": "2H", "quadrupole_coupling_size_MHz": 0.197, "highest_NQR_line_MHz": 0.151}, "H4": {"Vzz_1e21_V_per_m2": 2.88, "asymmetry": 0.04, "isotope": "2H", "quadrupole_coupling_size_MHz": 0.199, "highest_NQR_line_MHz": 0.152}, "B": {"Vzz_1e21_V_per_m2": 2.85, "asymmetry": 0.85, "Vzz_axis": "at 90° to its shortest bond (to O)", "isotope": "11B", "quadrupole_coupling_size_MHz": 2.79, "highest_NQR_line_MHz": 1.56}, "O1": {"Vzz_1e21_V_per_m2": 12.8, "asymmetry": 0.15, "isotope": "17O", "quadrupole_coupling_size_MHz": 7.9, "highest_NQR_line_MHz": 2.36}, "O2": {"Vzz_1e21_V_per_m2": 12.6, "asymmetry": 0.23, "isotope": "17O", "quadrupole_coupling_size_MHz": 7.8, "highest_NQR_line_MHz": 2.32}, "N1": {"Vzz_1e21_V_per_m2": -8.51, "asymmetry": 0.08, "isotope": "14N", "quadrupole_coupling_size_MHz": 4.21, "highest_NQR_line_MHz": 3.24}, "N2": {"Vzz_1e21_V_per_m2": -8.78, "asymmetry": 0.03, "isotope": "14N", "quadrupole_coupling_size_MHz": 4.34, "highest_NQR_line_MHz": 3.29}}}, "ground_state": {"method": "r²SCAN+rVV10", "program": "dft", "energy_above_hull_meV_per_atom": 457, "magnetic_order": "none"}, "notes_on_the_results": {"notes": ["By Löwdin's projections, B's p orbital along the axis of Vzz holds 0.47 electrons, and the two across it 0.69 each on average. These counts move charge from anions to cations, so they compare only between sites with like neighbours, and to about 0.03 electron. In our tests such counts followed large changes of a gradient, but not always those of about 10%.", "Where the asymmetry is near 1, Vzz's sign and axis say little.", "The remaining notes are on the crystal's structure and ground state.", "Its volume ends 6% smaller than in the measured structure from which it began. The calculation leaves out thermal and zero-point expansion.", "In our tests on crystals of molecules, so narrow a gap in r²SCAN+rVV10 was typically 25 to 40% narrower than HSE06's, which may itself be too narrow."]}, "run_times": {"this_property": ["r²SCAN+rVV10 single point with electric field gradients (36 atoms, 120 k-points): 22 s on 16 vCPUs (AMD EPYC).", "r²SCAN+rVV10 single point (36 atoms, 120 k-points): 29 s on 16 vCPUs (AMD EPYC).", "Together these used 14 vCPU-minutes."]}}